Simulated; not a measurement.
{"formula": "Ge5As2Te8", "space_group": "C2/m", "property": "Bader charges", "method": {"name": "r²SCAN+rVV10, with Bader's analysis of the density", "program": "our DFT code", "known_error": "In our tests on over 100 crystals, our DFT code's and VASP's mean charges of an element differed by 0.01 e in the median, and by about 0.3 e at most, in perchlorates, where our DFT code's match a calculation with all the electrons."}, "notes": ["Sites are numbered by element in the order of the structure's list, and are given only where an element's atoms differ by 0.05 e or more.", "A Bader charge is not an oxidation state: in a salt it's usually smaller, and in an alloy it also counts how the atoms share the space.", "Our own script averages the atoms' charges, and gives any maximum of the density on a bond between two like atoms of a non-metal or metalloid to those atoms.", "Electrons between the atoms, as in an electride, count as an atom's unless the density has a maximum there.", "The values leave out spin–orbit coupling."], "caution": "The crystal's structure or ground state is in some doubt; see the notes after the results.", "structure": {"cell": {"a": 13.066, "b": 5.876, "c": 11.746, "beta": 117.02}, "sites": [["Ge", "2a", 0, 0, 0], ["Ge", "4i", 0.2476, 0, 0.8662], ["Ge", "4i", 0.4829, 0, 0.7366], ["As", "4i", 0.2524, 0, 0.3648], ["Te", "2b", 0, 0.5, 0], ["Te", "2d", 0, 0.5, 0.5], ["Te", "4i", 0.0046, 0, 0.251], ["Te", "4i", 0.2512, 0, 0.1268], ["Te", "4i", 0.2413, 0, 0.6215]], "relaxed_in": "r²SCAN+rVV10", "starting_structure": "a calculated one from the Materials Project"}, "values": {"mean_charges_e": {"Ge": 0.39, "As": 0.09, "Te": -0.27}, "charges_of_unlike_sites_e": {"Ge1": 0.42, "Ge2": 0.36, "Ge3": 0.41, "Te1": -0.37, "Te2": -0.3, "Te3": -0.29, "Te4": -0.27, "Te5": -0.17}, "mean_basin_volumes_Å3": {"Ge": 19.6, "As": 21.5, "Te": 32.6}}, "ground_state": {"method": "r²SCAN+rVV10", "program": "our DFT code", "energy_above_hull_meV_per_atom": 76, "magnetic_order": "none"}, "notes_on_the_results": {"notes": ["The remaining notes are on the crystal's structure and ground state.", "Another structure of this formula, one from the Materials Project in space group P-3m1, whose strongest bonds, judged by their lengths, form layers, lies 38 meV per atom below the crystal."]}, "run_times": {"this_property": ["Our DFT code, r²SCAN+rVV10 single point with Bader charges (15 atoms, 240 k-points): 25 s on 16 vCPUs (AMD EPYC)."]}}